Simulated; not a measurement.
{"material": "amorphous SiO₂/largely crystalline HfO₂ with an oxide layer of 75% Pa and 25% B", "family": "dipole layers between amorphous silica and largely crystalline hafnia", "design": {"dopant": "B", "codopant": "Pa", "share": 75}, "added_cations_1e14_per_cm2": {"B": 1.81, "Pa": 5.44}, "method": "Learned potentials made this structure. NEP89 quenched the two films, and PET-MAD relaxed them, and then, with every mass set to 25 u, melted the middle of the stack at 5000 K, held it at 3200 K for 4.5 ps, cooled it to 1400 K in 9 ps and then to 100 K, and relaxed it. r²SCAN at 500 eV (PAW, Γ point, dipole correction) then relaxed it for up to 12 steps, towards 0.12 eV/Å. Atoms tagged 0 stayed where the potentials put them, and those tagged 2 moved as one body. The undoped stacks' and crystalline oxides' values were calculated beforehand in the DFT code, with the same PAW files. A threshold shift is the vacuum step of a blank, which is the same stack with a layer of HfO₂, less this stack's.", "check_against_measurements": "This method missed its check: for six elements, differences between mean shifts were 0.32 V off, where 0.25 was allowed and predicting no change gives 0.44. That supports a large change's direction, and not its size. The other quantities are unchecked. No measured shift was compared for B. No measured shift was compared for Pa.", "limits": "There is no silicon channel, gate metal or fixed charge, and the layer was put at the interface by hand. The potentials have no explicit long-range electrostatics. PET-MAD's energies favour large dipoles more than r²SCAN's do, so it probably exaggerates differences between layers. The slab's free faces can set its gap. The melt's height is fixed by an assumed volume for each oxide, which the added thickness mostly repeats.", "note": "This is one small glass. Its step scatters from glass to glass by 0.6 to 1.2 V, depending on the layer, so only the mean of many is a prediction. A state's shares are as the DFT code divides it among the atoms, and another division would give other shares.", "zero_of_the_shifts": "The blank only adds HfO₂ to HfO₂, which should shift nothing, yet its vacuum step lies 0.26 ± 0.05 V from that of the stack with no layer, for an unknown cause. So the zero of these shifts is unsure by about that much, and those from the blank were mostly more negative than the measured ones. This layer's mean shift is negative from the blank and positive from the stack with no layer, so the calculation doesn't show which way it moves a threshold.", "threshold_shift_of_all_cells_V": {"mean": -0.244, "standard_error": 0.064, "cells": 126, "mean_from_the_stack_with_no_layer": 0.022}, "r2SCAN": {"vacuum_step_hafnia_less_silica_eV": -2.345, "slab_gap_eV": 2.671, "highest_filled_state_shares": {"O": 0.92, "Si": 0.02, "Hf": 0.01, "Pa": 0.05, "B": 0.01}, "lowest_empty_state_shares": {"O": 0.12, "Si": 0.0, "Hf": 0.01, "Pa": 0.87, "B": 0.0}, "threshold_shift_V": 1.379, "largest_force_left_eV_per_angstrom": 0.113, "dopants": {"B": {"effective_coordination_number": 2.96, "oxygen_bond_angstrom": 1.372, "share_of_its_oxygens_on_Si": 0.17, "share_of_its_oxygens_on_Hf": 0.5}, "Pa": {"effective_coordination_number": 5.35, "oxygen_bond_angstrom": 2.17, "share_of_its_oxygens_on_Si": 0.21, "share_of_its_oxygens_on_Hf": 0.62}}, "Si_O_Si_bridges": 42, "oxygens_on_one_Si": 12, "O_O_bonds": 0}, "HSE06_on_that_structure": {"vacuum_step_hafnia_less_silica_eV": -2.49, "slab_gap_eV": 4.08}, "structure_from_the_learned_potentials": {"cell_angstrom": [10.5, 10.5, 29.0], "elements": "O Si Si Si O O O Si O O O O O O O Si O O Si Si O O Si O O Si O O Si O Si O Si O Si O O O Si O O O O O Si Si O O O Si O O O O Si O O Si O O O O O Si O Si O Si Si Si O O O O Hf O O O Hf Hf O Hf O Hf Hf O O Hf O O O O Hf O O O O Hf Hf O O O Hf O O Hf O O O O Hf O Hf Hf O O Hf Hf Hf O O O O O O O O O Hf O O Hf Hf Hf Hf O O O O Hf O O O O O Pa O O O O O O O B O Pa O O Pa Pa O O O O O Pa B O Pa O", "tags": "00010101100101010011101101110001011110000001000010010101011110101100010112121211111222221212111212222222112122211212121121221211112122121122211111111111111111111111111111", "positions_angstrom": [[7.743, 0.365, 5.363], [9.655, 6.299, 7.982], [7.18, 1.645, 6.238], [8.344, 6.798, 10.698], [1.966, 5.513, 5.565], [2.757, 3.95, 9.509], [10.245, 7.582, 7.197], [2.382, 9.249, 10.16], [0.117, 2.127, 10.79], [6.762, 8.245, 5.169], [7.498, 1.3, 7.816], [1.714, 0.142, 10.682], [8.402, 5.485, 7.331], [4.658, 0.462, 16.081], [0.429, 5.288, 7.903], [1.358, 3.846, 15.82], [3.124, 0.401, 6.589], [3.268, 7.054, 7.327], [1.808, 7.038, 12.061], [3.181, 4.309, 11.036], [6.9, 6.264, 10.198], [9.973, 4.476, 5.612], [5.396, 6.155, 10.741], [5.296, 7.22, 11.963], [5.882, 6.712, 7.156], [3.695, 5.584, 16.627], [8.439, 8.313, 11.281], [7.153, 10.07, 9.912], [1.796, 0.036, 7.459], [5.55, 1.588, 6.039], [4.544, 6.226, 7.914], [1.535, 7.976, 10.737], [3.195, 3.532, 8.006], [9.338, 6.773, 9.448], [0.028, 6.45, 14.53], [10.222, 0.072, 15.525], [0.551, 6.927, 13.071], [1.057, 1.199, 8.354], [6.973, 10.341, 8.365], [4.412, 6.795, 5.029], [4.245, 4.676, 7.532], [9.366, 8.758, 5.177], [4.045, 2.17, 8.115], [4.785, 4.705, 11.137], [7.913, 9.271, 5.758], [8.308, 4.665, 5.934], [7.144, 5.593, 5.13], [2.264, 9.379, 8.505], [7.603, 2.594, 12.052], [2.872, 6.86, 5.75], [5.365, 10.351, 8.007], [4.507, 6.613, 9.466], [7.734, 9.245, 7.406], [5.08, 9.251, 13.476], [6.051, 6.814, 5.544], [9.749, 10.291, 9.882], [7.751, 3.126, 5.908], [8.486, 9.866, 10.823], [2.846, 3.045, 11.964], [1.925, 9.78, 15.814], [1.006, 6.31, 18.184], [1.903, 3.441, 6.994], [8.765, 5.716, 11.777], [0.908, 4.65, 6.471], [2.344, 5.612, 11.54], [4.292, 8.469, 12.309], [0.64, 10.018, 6.488], [0.274, 8.526, 5.997], [4.538, 0.976, 7.157], [0.484, 0.879, 9.873], [1.712, 7.989, 5.359], [8.354, 0.315, 12.108], [8.975, 5.979, 14.49], [2.154, 5.853, 22.15], [7.165, 0.615, 18.652], [10.127, 2.358, 21.943], [9.518, 2.234, 13.984], [2.154, 9.353, 22.152], [4.739, 2.476, 19.921], [2.233, 5.884, 19.681], [6.617, 5.289, 13.669], [9.797, 5.801, 19.631], [8.898, 3.854, 19.876], [3.62, 9.352, 23.55], [6.284, 0.609, 22.448], [7.4, 2.36, 22.151], [4.872, 5.858, 21.966], [6.284, 7.607, 22.448], [0.793, 0.545, 20.327], [4.915, 0.606, 23.923], [8.627, 7.429, 19.72], [7.73, 4.109, 23.967], [9.794, 9.111, 19.752], [0.893, 4.366, 20.228], [8.628, 2.029, 17.996], [7.397, 9.359, 22.153], [2.728, 4.235, 16.678], [3.62, 2.352, 23.55], [8.877, 2.357, 23.531], [10.169, 7.608, 23.897], [7.729, 0.61, 23.966], [10.125, 5.856, 21.943], [3.619, 5.852, 23.548], [4.872, 9.358, 21.967], [8.194, 9.368, 18.233], [9.004, 9.026, 16.281], [2.472, 7.602, 23.966], [8.791, 0.479, 19.958], [2.472, 4.102, 23.966], [4.915, 7.604, 23.923], [1.04, 0.602, 22.431], [3.456, 7.352, 20.302], [1.648, 7.968, 17.012], [1.04, 4.102, 22.428], [5.166, 5.373, 15.997], [2.472, 0.602, 23.971], [6.184, 10.191, 14.88], [8.877, 5.856, 23.53], [9.142, 1.917, 15.874], [3.602, 4.244, 19.973], [10.17, 4.104, 23.899], [5.928, 7.699, 20.197], [10.167, 0.607, 23.898], [4.915, 4.106, 23.924], [3.811, 6.019, 18.228], [4.873, 2.359, 21.967], [1.426, 1.45, 17.96], [6.134, 0.885, 20.368], [4.227, 9.218, 19.853], [0.083, 3.188, 16.598], [2.155, 2.351, 22.152], [6.805, 7.883, 18.21], [1.039, 7.603, 22.428], [8.876, 9.357, 23.53], [5.093, 5.788, 19.876], [7.399, 5.858, 22.151], [6.807, 1.112, 13.711], [5.908, 2.359, 18.212], [7.73, 7.607, 23.965], [6.284, 4.108, 22.449], [10.125, 9.357, 21.943], [2.923, 6.841, 15.981], [0.715, 7.451, 20.349], [1.245, 0.184, 13.677], [8.047, 7.281, 16.71], [3.03, 0.693, 17.22], [0.107, 4.094, 12.702], [7.796, 3.448, 15.836], [5.66, 9.608, 18.505], [1.859, 2.668, 14.82], [5.744, 8.16, 16.321], [2.954, 7.804, 12.927], [3.856, 9.198, 10.897], [7.575, 1.351, 12.601], [6.435, 5.874, 18.377], [7.488, 4.0, 17.884], [7.71, 8.779, 14.622], [3.673, 0.8, 19.462], [1.033, 2.234, 12.801], [10.231, 2.193, 19.653], [2.935, 9.083, 18.206], [6.151, 4.076, 20.314], [0.101, 7.749, 15.559], [9.046, 5.258, 17.858], [0.905, 5.227, 15.111], [6.557, 6.815, 14.941], [0.984, 10.345, 14.934], [7.678, 0.331, 16.3], [8.511, 4.188, 13.17], [0.075, 9.017, 17.91]]}, "structure_after_r2SCAN": {"cell_angstrom": [10.5, 10.5, 29.0], "elements": "O Si Si Si O O O Si O O O O O O O Si O O Si Si O O Si O O Si O O Si O Si O Si O Si O O O Si O O O O O Si Si O O O Si O O O O Si O O Si O O O O O Si O Si O Si Si Si O O O O Hf O O O Hf Hf O Hf O Hf Hf O O Hf O O O O Hf O O O O Hf Hf O O O Hf O O Hf O O O O Hf O Hf Hf O O Hf Hf Hf O O O O O O O O O Hf O O Hf Hf Hf Hf O O O O Hf O O O O O Pa O O O O O O O B O Pa O O Pa Pa O O O O O Pa B O Pa O", "tags": "00010101100101010011101101110001011110000001000010010101011110101100010112121211111222221212111212222222112122211212121121221211112122121122211111111111111111111111111111", "positions_angstrom": [[7.743, 0.365, 5.363], [9.655, 6.299, 7.982], [7.18, 1.645, 6.238], [8.391, 6.766, 10.704], [1.966, 5.513, 5.565], [2.764, 3.969, 9.506], [10.245, 7.582, 7.197], [2.422, 9.27, 10.156], [0.133, 2.109, 10.784], [6.762, 8.245, 5.169], [7.498, 1.3, 7.816], [1.718, 0.152, 10.686], [8.402, 5.485, 7.331], [4.802, 0.457, 16.121], [0.429, 5.288, 7.903], [1.518, 3.859, 15.711], [3.124, 0.401, 6.589], [3.268, 7.054, 7.327], [1.874, 7.049, 12.035], [3.232, 4.324, 11.015], [6.942, 6.246, 10.209], [9.973, 4.476, 5.612], [5.429, 6.179, 10.724], [5.338, 7.252, 11.936], [5.882, 6.712, 7.156], [3.879, 5.54, 16.598], [8.464, 8.278, 11.298], [7.162, 10.042, 9.909], [1.796, 0.036, 7.459], [5.55, 1.588, 6.039], [4.544, 6.226, 7.914], [1.601, 7.978, 10.719], [3.195, 3.532, 8.006], [9.372, 6.776, 9.453], [0.136, 6.458, 14.489], [10.376, 0.071, 15.537], [0.599, 6.939, 13.02], [1.057, 1.199, 8.354], [6.973, 10.341, 8.365], [4.412, 6.795, 5.029], [4.245, 4.676, 7.532], [9.366, 8.758, 5.177], [4.045, 2.17, 8.115], [4.826, 4.728, 11.12], [7.913, 9.271, 5.758], [8.308, 4.665, 5.934], [7.144, 5.593, 5.13], [2.264, 9.379, 8.505], [7.664, 2.569, 12.063], [2.872, 6.86, 5.75], [5.365, 10.351, 8.007], [4.534, 6.641, 9.461], [7.734, 9.245, 7.406], [5.144, 9.259, 13.493], [6.051, 6.814, 5.544], [9.761, 10.256, 9.878], [7.751, 3.126, 5.908], [8.495, 9.825, 10.811], [2.925, 3.036, 11.928], [2.07, 9.78, 15.798], [1.199, 6.275, 18.151], [1.903, 3.441, 6.994], [8.838, 5.649, 11.746], [0.908, 4.65, 6.471], [2.394, 5.611, 11.546], [4.345, 8.491, 12.316], [0.64, 10.018, 6.488], [0.274, 8.526, 5.997], [4.538, 0.976, 7.157], [0.477, 0.859, 9.855], [1.712, 7.989, 5.359], [8.355, 0.265, 12.099], [9.089, 5.972, 14.475], [2.282, 5.824, 22.116], [7.336, 0.601, 18.597], [10.256, 2.329, 21.909], [9.605, 2.156, 13.907], [2.283, 9.324, 22.118], [4.926, 2.449, 19.897], [2.397, 5.834, 19.657], [6.771, 5.292, 13.633], [9.958, 5.781, 19.57], [9.035, 3.845, 19.792], [3.749, 9.323, 23.516], [6.413, 0.58, 22.414], [7.528, 2.331, 22.117], [5.001, 5.829, 21.932], [6.413, 7.578, 22.414], [0.931, 0.496, 20.298], [5.044, 0.577, 23.889], [8.79, 7.406, 19.664], [7.859, 4.08, 23.933], [9.971, 9.096, 19.712], [1.031, 4.312, 20.192], [8.837, 2.037, 17.952], [7.526, 9.33, 22.119], [2.891, 4.2, 16.587], [3.749, 2.323, 23.516], [9.006, 2.328, 23.497], [10.298, 7.578, 23.864], [7.858, 0.581, 23.932], [10.254, 5.827, 21.909], [3.748, 5.823, 23.514], [5.0, 9.329, 21.933], [8.378, 9.358, 18.202], [9.146, 9.027, 16.243], [2.601, 7.573, 23.932], [8.969, 0.494, 19.902], [2.601, 4.073, 23.932], [5.044, 7.575, 23.889], [1.169, 0.573, 22.397], [3.604, 7.326, 20.243], [1.814, 7.946, 16.961], [1.169, 4.073, 22.394], [5.371, 5.322, 16.024], [2.6, 0.573, 23.937], [6.276, 10.156, 14.893], [9.006, 5.827, 23.496], [9.297, 1.901, 15.812], [3.757, 4.184, 19.956], [10.299, 4.075, 23.865], [6.07, 7.67, 20.173], [10.296, 0.578, 23.864], [5.044, 4.077, 23.89], [3.98, 5.928, 18.208], [5.002, 2.33, 21.933], [1.53, 1.502, 17.976], [6.295, 0.856, 20.338], [4.395, 9.185, 19.81], [0.255, 3.172, 16.473], [2.284, 2.322, 22.118], [6.993, 7.859, 18.197], [1.168, 7.574, 22.394], [9.005, 9.328, 23.497], [5.258, 5.76, 19.844], [7.528, 5.829, 22.117], [6.863, 1.09, 13.728], [6.108, 2.348, 18.195], [7.859, 7.578, 23.931], [6.413, 4.079, 22.415], [10.254, 9.328, 21.909], [3.121, 6.818, 15.982], [0.854, 7.42, 20.315], [1.358, 0.166, 13.665], [8.231, 7.262, 16.682], [3.15, 0.689, 17.21], [0.192, 4.042, 12.749], [7.986, 3.459, 15.806], [5.862, 9.582, 18.511], [2.001, 2.716, 14.669], [5.925, 8.121, 16.33], [3.007, 7.81, 12.924], [3.883, 9.25, 10.926], [7.615, 1.315, 12.601], [6.631, 5.851, 18.386], [7.661, 3.997, 17.847], [7.848, 8.789, 14.622], [3.842, 0.787, 19.391], [1.147, 2.19, 12.716], [10.425, 2.16, 19.58], [3.113, 9.09, 18.143], [6.301, 4.047, 20.284], [0.248, 7.754, 15.517], [9.223, 5.24, 17.789], [1.064, 5.275, 15.072], [6.798, 6.762, 14.966], [1.116, 10.323, 14.918], [7.811, 0.334, 16.3], [8.618, 4.134, 13.14], [0.253, 8.965, 17.892]]}, "run_times": ["melt and quench of 2 cells with the learned potential PET-MAD, 64 runs (170 atoms): 2,174 to 5,826 s each on 4 vCPUs (AMD EPYC, Intel Xeon).", "r²SCAN relaxation, 128 runs (170 atoms): 224 to 2,794 s each on 16 vCPUs (AMD EPYC, Intel Xeon).", "HSE06 single point, 4 runs (170 atoms): 547 to 1,471 s each on 16 vCPUs (AMD EPYC, Intel Xeon)."]}